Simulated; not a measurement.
{"kind": "a ferroelectric domain wall's energy and its barrier to moving", "material": "ZrO₂", "phase": "the polar orthorhombic phase (Pca2₁), with its long axis a, its polar and spacer layers of oxygen stacked along b, and its polar axis c. Its non-polar parent is taken as the cubic fluorite", "condition": "a bulk crystal strained across its polar axis, by −1% in both directions, with c relaxed, as in a film", "wall": "180° wall on (010), with the tetragonal pattern reversed and the polar layers shifted by half a cell", "domains": "B is A under the operation (−a,−b,−c) about a cation's site of the cubic fluorite. The tetragonal pattern is the oxygen columns' alternating shift along a.", "route": "As the wall moves, each oxygen stays within its own tetrahedron of cations.", "method": "Plane-wave PAW DFT at 0 K, with no applied field and no zero-point energy, in our DFT code, whose builds are named with the runs below. The main method is r²SCAN+rVV10, on whose forces the structures were relaxed. The periodic cell has 132 sites and two walls, and is 55 Å long. Its first two vectors are the single domain's, and its third was free, under that domain's own stress, so that the energies are enthalpies. The two domains were joined at a plane and relaxed. After a first, narrower search, the learned potential PET-MAD relaxed 180 shaken or shifted copies of one wall, in 2 rounds that each began from the lowest form so far. DFT relaxed 1 form, that of the first search included, each with the second wall made an image of the first, and the wall's energy is half of the cell's excess. A form was barred if it changed the middle of a domain, moved the wall, left over 11.5 Å with no polar row, had a monoclinic layer or reversed the polarisation more than once. The step is a climbing elastic band of 15 images, on which one wall moves by 5.01 Å to its next like place, everywhere at once. PET-MAD relaxed 12 starting paths, and DFT 2 of them, with steps that the potential proposed. For those starts and steps, a rough term for long-range electric fields was added to the potential. r²SCAN and PBEsol each relaxed the main method's form again, on its own relaxed crystal's lattice, and its band too if that form lasted. The values in LDA and HSE06 are single points on the main method's structures, stretched to each one's own lattice, which tend to agree better than separate relaxations would. Our DFT code's energies are on a 4×4×1 k-mesh through Γ, where the relaxations had it shifted, at a cutoff of 540 eV (510 in HSE06). Its search for lower electronic states was on for each of those points, which were closed shells, without spin. A real wall moves far more easily, by small nuclei and with the help of heat.", "numerical_checks": "In a few early wurtzites and PbTiO₃, VASP's wall energies and barriers on the same structures lay within 3% of these. In 19 walls a search three times as wide changed no energy by over 0.1%, and lowered no barrier by over 3.4 mJ/m² (7%). In short cells of 17 wurtzites and PbTiO₃ the RPA's wall energies lay 3 to 14% over r²SCAN's, and its barriers within 9%. In AgI, CuI and CuBr its energies were 25 to 290% higher, and its barriers up to 41%. In nine fluorites its energies lay within 3%, but for the Pbca wall's, which were about 10 mJ/m² (35 to 71%) lower, and its barriers were up to 54% higher. In longer cells GaN's values moved by under 1%, and the energy and barrier of PbTiO₃'s 90° wall by 1.5 and 11%.", "series": ["The 180° wall on (010), with the tetragonal pattern reversed and the polar layers shifted by half a cell, moving so that each oxygen stays within its own tetrahedron of cations, in bulk ZrO₂ that is strained across its polar axis, changing the biaxial strain"], "lab_check": "No measured wall energy, barrier or binding energy was found for HfO₂ or ZrO₂, so these values are unchecked. Of the first twelve 180° walls calculated in Hf₀.₅Zr₀.₅O₂, the main method's lowest is the one that is locally Pbca, which is the one that has been imaged (PMC8814215). That is a weak test, since earlier calculations agree. A preprint's line scans find more La at two of HfO₂'s walls than in the domains (arXiv:2603.15041), and our mark, set beforehand, was that La paired with a vacancy binds by over 0.05 eV at more than half of the walls. It does so at four of the six that were calculated, one of them by only 0.07 eV, and the other two give no binding, since the vacancy hops. That too is weak, as it tests only a sign, and our rule for telling a hop was settled after those runs.", "doubts": ["A step of this wall has several routes, often within about a tenth of each other, which the methods rank differently. All follow the main method's here, so another's own barrier can be lower, the LDA's perhaps by a third."], "barrier_to_one_step_mJ_per_m2": {"r²SCAN+rVV10": 354.3, "r²SCAN": 365.3, "PBEsol": 326.1, "LDA": 280.4, "HSE06": 352.6}, "frame": "The wall lies in the xy plane, with the domain A above it and B below, and a step moves it upwards, so that B grows. From the non-polar parent, A's cations are shifted against its anions towards +x, and B's towards −x, and at a 90° wall both towards +z as well. A row is a line of atoms along x.", "in_r²SCAN+rVV10": {"single_domain": {"lattice_Å": {"a": 5.219, "b": 5.01, "c": 5.116}, "tensile_stress_GPa": {"a": -4.8, "b": -4.7, "c": 0.0}, "change_of_polarisation_as_the_wall_passes_by_Berry_phases_µC_per_cm2": 114.3}, "expansion_across_the_wall_pm": 4, "offset_of_A's_cation_lattice_from_B's_along_x_and_y_pm": [-9, 0], "form": "The wall has split in two. The polarisation reverses across one spacer layer, as in the antipolar phase (Pbca), and the extra layer lies within one domain, between polar layers of the same sign.", "rows_across_the_wall": {"columns": "element, height above the wall (Å), shift along x (Å) from the middle of its four cations in the cubic parent", "rows": ["O -6.5 0.005", "O -6.5 0.004", "O -4.0 0.618", "O -4.0 0.629", "O -1.5 0.014", "O -1.5 -0.018", "O 1.0 -0.586", "O 1.0 -0.531", "O 3.5 0.001", "O 3.5 -0.098", "O 6.0 -0.137", "O 6.0 -0.007", "O 8.5 -0.462", "O 8.5 -0.517"]}, "bonds_and_charges": {"about": "An ion's neighbours are the counter-ions within 1.27 times the mean of its three shortest bonds.", "in_a_domain": {"Zr": {"ions_by_number_of_neighbours": {"7": 4}, "shortest_mean_longest_bond_Å": [2.026, 2.151, 2.238], "least_and_most_Bader_charge": [2.69, 2.69]}, "O": {"least_and_most_Bader_charge": [-1.35, -1.34]}}, "within_2.9_Å_of_the_wall": {"Zr": {"ions_by_number_of_neighbours": {"7": 6}, "shortest_mean_longest_bond_Å": [2.013, 2.152, 2.278], "least_and_most_Bader_charge": [2.69, 2.69]}, "O": {"least_and_most_Bader_charge": [-1.35, -1.33]}}, "the_same_at_the_top_of_the_step": {"Zr": {"ions_by_number_of_neighbours": {"8": 6}, "shortest_mean_longest_bond_Å": [2.058, 2.225, 2.516], "least_and_most_Bader_charge": [2.69, 2.72]}, "O": {"least_and_most_Bader_charge": [-1.36, -1.35]}}}, "step": {"wall's_area_in_the_cell_Å2": 26.7, "images'_energies_meV": [0, 43, 156, 313, 488, 590, 527, 506, 382, 279, 226, 191, 179, 179, 128, 45, -1], "share_of_the_step's_dipole_by_formal_charges": [0.0, 0.04, 0.1, 0.19, 0.3, 0.4, 0.51, 0.65, 0.76, 0.83, 0.86, 0.86, 0.9, 0.96, 0.99, 1.01, 1.0], "furthest_move": "O, by 1.77 Å", "order": "The cell's 2 moving rows go partly out of step.", "field_that_would_tilt_every_image_below_the_start_to_first_order_MV_per_cm": 17.0}}, "in_r²SCAN": {"lattice_Å": {"a": 5.233, "b": 5.021, "c": 5.13}, "tensile_stress_GPa": {"a": -4.6, "b": -4.6, "c": 0.0}, "change_of_polarisation_as_the_wall_passes_by_Berry_phases_µC_per_cm2": 110.6}, "in_PBEsol": {"lattice_Å": {"a": 5.204, "b": 5.0, "c": 5.105}, "tensile_stress_GPa": {"a": -4.7, "b": -4.5, "c": 0.0}, "change_of_polarisation_as_the_wall_passes_by_Berry_phases_µC_per_cm2": 115.4}, "band_edges": {"about": "On the k-mesh, with the potentials lined up in the middles of the domains.", "r²SCAN+rVV10": {"gap_of_a_single_domain_eV": 4.401, "gap_of_the_cell_with_walls_eV": 4.286, "shifts_of_its_valence_and_conduction_edges_eV": [0.08, -0.04]}, "HSE06": {"gap_of_a_single_domain_eV": 5.527, "gap_of_the_cell_with_walls_eV": 5.402, "shifts_of_its_valence_and_conduction_edges_eV": [0.09, -0.04]}}, "structure_in_r²SCAN+rVV10": {"about": "The atoms within 5.5 Å of the plane where the domains were joined, in Å.", "cell": [[5.116, 0.0, 0.0], [0.0, 5.219, 0.0], [-0.001, 0.0, 55.194]], "atoms": ["Zr 0.149 -0.168 -5.112", "Zr 2.707 2.776 -5.112", "O 2.037 1.950 -3.381", "O 4.596 0.659 -3.380", "O 2.048 4.555 -4.156", "O 4.606 3.272 -4.156", "Zr 0.131 2.438 -2.424", "Zr 2.689 0.171 -2.424", "O 1.407 1.252 -1.052", "O 3.965 1.357 -1.052", "O 1.374 3.975 -1.491", "O 3.932 3.853 -1.491", "Zr 0.095 -0.162 -0.118", "Zr 2.653 2.771 -0.118", "O 0.745 0.699 1.581", "O 3.303 1.910 1.581", "O 0.800 3.311 0.880", "O 3.358 4.516 0.880", "Zr 0.008 2.493 2.556", "Zr 2.566 0.117 2.556", "O 1.339 1.505 3.865", "O 3.897 1.104 3.865", "O 1.239 4.083 3.627", "O 3.798 3.745 3.628", "Zr 0.109 -0.013 5.001", "Zr 2.667 2.622 5.001"]}, "run_times": ["r²SCAN+rVV10 relaxation of the unit cell in our DFT code, with starts or steps proposed by the learned potential PET-MAD, and its Berry phases, 2 runs (12 atoms): 42 to 53 s each on 8 vCPUs (AMD EPYC).", "r²SCAN+rVV10 relaxations and elastic bands of a clean wall in our DFT code, with starts or steps proposed by the learned potential PET-MAD and a rough term for long-range fields (132 atoms): 8,214 s on 16 vCPUs (AMD EPYC).", "search for a wall's forms by the learned potential PET-MAD, with a rough term for long-range fields, 2 runs (132 atoms): 462 to 775 s each on 16 vCPUs (Intel Xeon).", "r²SCAN+rVV10 relaxation of a clean wall in our DFT code, with starts or steps proposed by the learned potential PET-MAD, 2 runs (132 atoms): 249 to 427 s each on 16 vCPUs (AMD EPYC, Intel Xeon).", "search for a wall's paths by the learned potential PET-MAD, with a rough term for long-range fields (132 atoms): 1,891 s on 16 vCPUs (AMD EPYC).", "r²SCAN+rVV10 elastic band of a clean wall in our DFT code, with starts or steps proposed by the learned potential PET-MAD and a rough term for long-range fields, 3 runs (132 atoms): 2,911 to 4,474 s each on 16 vCPUs (AMD EPYC).", "r²SCAN+rVV10 single points in our DFT code, with a search for lower electronic states (132 atoms): 580 s on 16 vCPUs (AMD EPYC).", "LDA relaxation of the unit cell in our DFT code, with starts or steps proposed by the learned potential PET-MAD, and its Berry phases, 2 runs (12 atoms): 42 to 62 s each on 8 vCPUs (AMD EPYC).", "LDA single points in our DFT code, with a search for lower electronic states (132 atoms): 233 s on 16 vCPUs (Intel Xeon).", "HSE06 relaxation of the unit cell in our DFT code, with starts or steps proposed by the learned potential PET-MAD, 2 runs (12 atoms): 51 to 150 s each on 8 vCPUs (AMD EPYC).", "HSE06 single points in our DFT code, with a search for lower electronic states (132 atoms): 105 s on one H100.", "r²SCAN relaxation of the unit cell in our DFT code, with starts or steps proposed by the learned potential PET-MAD, and its Berry phases, 2 runs (12 atoms): 49 to 102 s each on 8 vCPUs (AMD EPYC).", "r²SCAN relaxations and elastic bands of a clean wall in our DFT code, with starts or steps proposed by the learned potential PET-MAD and a rough term for long-range fields (132 atoms): 5,829 s on 16 vCPUs (AMD EPYC).", "r²SCAN relaxation of a clean wall in our DFT code, with starts or steps proposed by the learned potential PET-MAD, 2 runs (132 atoms): 153 to 243 s each on 16 vCPUs (AMD EPYC, Intel Xeon).", "r²SCAN elastic band of a clean wall in our DFT code, with starts or steps proposed by the learned potential PET-MAD and a rough term for long-range fields (132 atoms): 1,769 s on 16 vCPUs (AMD EPYC).", "r²SCAN single points in our DFT code, with a search for lower electronic states (132 atoms): 622 s on 16 vCPUs (AMD EPYC).", "PBEsol relaxation of the unit cell in our DFT code, with starts or steps proposed by the learned potential PET-MAD, and its Berry phases, 2 runs (12 atoms): 51 to 80 s each on 8 vCPUs (AMD EPYC).", "PBEsol relaxations and elastic bands of a clean wall in our DFT code, with starts or steps proposed by the learned potential PET-MAD and a rough term for long-range fields (132 atoms): 8,544 s on 16 vCPUs (AMD EPYC).", "PBEsol relaxation of a clean wall in our DFT code, with starts or steps proposed by the learned potential PET-MAD, 2 runs (132 atoms): 188 to 798 s each on 16 vCPUs (Intel Xeon).", "PBEsol elastic band of a clean wall in our DFT code, with starts or steps proposed by the learned potential PET-MAD and a rough term for long-range fields (132 atoms): 2,424 s on 16 vCPUs (Intel Xeon 6975P-C).", "PBEsol single points in our DFT code, with a search for lower electronic states (132 atoms): 212 s on 16 vCPUs (AMD EPYC)."]}